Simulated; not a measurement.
{"step": "cyclo[C(C(C)(CH2))CCHC(CH2)CHCH]* → cyclo[C(C(C)(CH2))CCC(CH2)CHCH]* + H*", "face": "Ru(10-15)", "about": "Part of a network of reactions for the thermal atomic layer deposition of Ru on itself. The slab was cut from the crystal at rev-vdW-DF2's lattice (a = 2.711, c = 4.276 Å), and is 7.2 Å thick, with its lowest 50% of atoms held. It has narrow (0001) terraces, between steps of both close-packed sorts. In rev-vdW-DF2's tests of this slab with Cl, CO and an adatom, a finer k-mesh than the energies' moved an energy of adsorption by up to 0.01 eV (0.6%), a wider cell (where the site was the same) by 0.01 eV (0.6%), and more held layers by 0.13 eV (7.0%), where the percentages are of those energies' mean size.", "method": "Plane-wave PAW DFT in our DFT code. rev-vdW-DF2 made the structures and vibrations, from starts that learned potentials proposed, and r²SCAN+rVV10, optB88-vdW and RPBE are single points on those structures. optB88-vdW is close kin to rev-vdW-DF2, so their agreement shows little, and RPBE has no dispersion, so it binds large fragments too weakly. A star marks what is adsorbed. Each fragment is alone in its cell on a clean face, where a film that grows is crowded and rough. Energies are electronic, with no zero-point energy unless they say so. The slab is Ru100, with its lowest 50 atoms held, in a cell of 1.69 nm² by 25 Å, with a dipole correction. Its k-mesh is 2×2 shifted for structures and 2×2 shifted for energies, which are extrapolated from a Gaussian smearing of 0.2 eV. Each energy had a search for lower electronic states. rev-vdW-DF2's also tested for a magnet, and the other methods have spin only where it found one. Wavenumbers are with the slab held still, so by the reduced mass the stretch of a bond to one of its atoms is too low, by up to about half where that atom is much the lighter. Reactants and products are each at their lowest found, and apart, from runs that aren't among those timed here. Atoms count as bonded within 1.22 times the sum of their covalent radii plus 0.1 Å, and hollows of different stacking aren't told apart.", "search": "The learned potential PET-MAD began 18 scans and 40 guesses with the bonds half made, and refined the lowest, which it also tried at 24 other places. Another learned potential climbed from 32 copies of the lowest tops. DFT tried 2 of the lowest paths, and a lower one may exist. Moves between sites and conformers are taken to be faster than the step. One calculator jumped between all these structures, which is the likely cause of any warning on its trajectory's energy.", "known_errors": ["Against 15 barriers of small molecules on Ru, Rh, Ir and NiAl, derived from measurements (three are those of functionals that match molecular beams, one of them RPBE), the mean absolute error was 0.41 eV (46% of the mean size) in rev-vdW-DF2, 0.50 (55%) in r²SCAN+rVV10, 0.35 (39%) in optB88-vdW and 0.16 (18%) in RPBE. On average rev-vdW-DF2 put the 7 from the gas 0.56 eV (77%) too low, the 5 splittings on the surface 0.29 eV (31%) too low and the 3 recombinations 0.28 eV (22%) too high. In rev-vdW-DF2, 29 differences between them of over 0.2 eV (0.87 on average) were 58% off, and 86% had the right sign. So rev-vdW-DF2 missed our pass mark (0.2 eV and 25%, with differences under 50% off and 85% right in sign). RPBE met it. Trends between faces are barely tested. No measured case had a halogen, a precursor or a large ligand, or was on Mo or a silicide.", "A random 162 steps were searched again on PET-MAD alone, about three times as hard and from another seed. In rev-vdW-DF2 its top was over 0.1 eV lower (about 14% of a typical barrier) in 24, and that much higher in 11. Only 10 of the lower ones were converged saddles that lead to the products, and those were at most 0.5 eV lower.", "As a test of the program alone, VASP made r²SCAN+rVV10 single points on the same structures for 1099 steps of smaller fragments without spin. Its barriers differed from our DFT code's by a mean 0.004 eV (0.6% of their mean size), and by at most 0.03."], "outcome": "The top is a saddle that was converged on DFT's forces, with a negative curvature along its mode. DFT relaxations from its two sides gave the structures before and after it. Those could stop at 0.05 eV/Å, so either may be a shelf and no true minimum.", "top_above_the_reactants_eV": {"rev-vdW-DF2": 0.45, "r²SCAN+rVV10": 0.44, "optB88-vdW": 0.51, "RPBE": 0.51, "range": "0.07 eV, 15% of their mean size (0.07 eV without RPBE)"}, "reaction_energy_eV": {"rev-vdW-DF2": -0.21, "r²SCAN+rVV10": -0.26, "optB88-vdW": -0.17, "RPBE": -0.18, "range": "0.09 eV, 44% of their mean size (0.09 eV without RPBE)", "signs": "agree"}, "rates": {"about": "By transition-state theory, at kT/h over the highest in free energy of the top and the two sides, with no tunnelling, diffusion or count of equivalent paths. Where two fragments meet, a constant is per site, and is to be multiplied by both coverages. The adsorbate's atoms vibrate harmonically on a rigid slab, with imaginary modes and those under 50 cm⁻¹ raised to that, which understates the entropy of what is loosely bound.", "°C": [200, 300, 400], "forward": {"rev-vdW-DF2_zero_point_change_to_the_top_eV": -0.14, "rev-vdW-DF2_prefactor_over_the_top_at_300_°C_per_s": "8.9e+12", "log10_rate_constant_per_s": {"rev-vdW-DF2": [9.6, 10.3, 10.7], "r²SCAN+rVV10": [9.7, 10.3, 10.8], "optB88-vdW": [8.9, 9.7, 10.2], "RPBE": [8.9, 9.7, 10.3], "range": [0.8, 0.6, 0.6], "range_without_RPBE": [0.8, 0.6, 0.6]}}, "backward": {"rev-vdW-DF2_zero_point_change_to_the_top_eV": -0.02, "rev-vdW-DF2_prefactor_over_the_top_at_300_°C_per_s": "6.6e+12", "log10_rate_constant_per_s": {"rev-vdW-DF2": [6.0, 7.2, 8.1], "r²SCAN+rVV10": [5.6, 6.9, 7.8], "optB88-vdW": [5.7, 7.0, 7.9], "RPBE": [5.6, 6.9, 7.8], "range": [0.4, 0.3, 0.3], "range_without_RPBE": [0.4, 0.3, 0.3]}}}, "in_rev-vdW-DF2": {"apart": {"cyclo[C(C(C)(CH2))CCHC(CH2)CHCH]*": "C to 3 Ru; C to 1 Ru (×8); C to 2 Ru", "cyclo[C(C(C)(CH2))CCC(CH2)CHCH]*": "C to 3 Ru; C to 1 Ru (×6); C to 2 Ru (×3)", "H*": "H to 2 Ru"}, "along_the_path": {"before": {"eV_against_the_top_on_the_structures_mesh": -0.45, "parting_C8–H9_Å": 1.13, "bonded": "C to 3 Ru; C to 1 Ru (×8); C to 2 Ru"}, "top": {"eV_against_the_top_on_the_structures_mesh": 0.0, "parting_C8–H9_Å": 1.61, "bonded": "C to 3 Ru; C to 1 Ru (×6); C to 2 Ru (×3); H to 1 Ru"}, "after": {"eV_against_the_top_on_the_structures_mesh": -0.66, "parting_C8–H9_Å": 3.05, "bonded": "C to 3 Ru; C to 1 Ru (×6); C to 2 Ru (×3); H to 3 Ru"}}, "at_the_top": {"bonds_to_the_slab_Å": {"C1–Ru(s)": [1.98, 2.05, 2.06], "C2–Ru(s)": [2.24], "C3–Ru(s)": [2.33, 2.36], "C6–Ru(s)": [2.4], "C7–Ru(s)": [2.06, 2.26], "C8–Ru(s)": [2.14, 2.2], "H9–Ru(s)": [1.68], "C10–Ru(s)": [2.46], "C11–Ru(s)": [2.16], "C14–Ru(s)": [2.19], "C16–Ru(s)": [2.52]}, "own_bonds_Å": {"C1–C2": 1.47, "C2–C3": 1.45, "C2–C6": 1.47, "C6–C7": 1.49, "C7–C8": 1.45, "C8–C10": 1.48, "C10–C11": 1.45, "C10–C14": 1.44, "C6–C16": 1.44, "C14–C16": 1.43}, "bader_charge_e": -1.63, "bader_charges_e": {"C1": -0.5, "C2": -0.06, "C3": -0.24, "C6": -0.06, "C7": -0.28, "C8": -0.23, "C10": -0.05, "C11": -0.18, "C14": -0.12, "C16": -0.11}, "work_function_eV": {"clean": 4.87, "with_it": 4.41}, "d_band_centre_of_the_bonded_atoms_when_clean_eV": -1.45, "largest_move_of_a_slab_atom_Å": 0.19, "wavenumbers_cm-1": "848i 128 195 230 244 271 307 322 329 370 407 423 449 466 485 516 538 578 580 593 614 624 648 715 754 792 835 883 902 944 958 970 1018 1088 1155 1198 1220 1245 1258 1276 1378 1389 1410 1422 1770 2748 2943 3037 3058 3062 3095", "structure_Å": "C1 0.00 0.00 -0.06; C2 1.01 -0.17 0.98; C3 1.52 1.03 1.62; H4 0.75 1.84 1.68; H5 2.10 0.97 2.55; C6 1.70 -1.47 1.13; C7 1.27 -2.72 0.46; C8 2.06 -3.93 0.56; H9 1.22 -5.23 1.05; C10 3.33 -3.94 1.30; C11 4.18 -5.11 1.47; H12 3.68 -6.08 1.35; H13 4.83 -5.08 2.36; C14 3.71 -2.71 1.96; H15 4.54 -2.74 2.67; C16 2.93 -1.52 1.88; H17 3.20 -0.71 2.55; Ru(s) 1.03 -0.95 -1.58; Ru(s) -0.30 1.49 -1.44; Ru(s) -1.70 -0.83 -0.65; Ru(s) 2.96 0.19 -0.05; Ru(s) 1.78 2.58 -0.09; Ru(s) 2.29 -3.30 -1.48; Ru(s) -0.38 -3.20 -0.68; Ru(s) 1.02 -5.51 -0.59; Ru(s) 4.39 -2.19 -0.06; Ru(s) 5.55 -4.63 -0.12"}}, "notes": ["Whatever has over nine atoms other than H is in a wider cell than the rest. Each energy is taken against its own cell's clean slab."], "run_times": ["a search for a fragment's poses with the learned potential PET-MAD (117 atoms): 868 s on 16 vCPUs (AMD EPYC).", "a search for a step's saddles with the learned potential PET-MAD (117 atoms): 805 s on 16 vCPUs (AMD EPYC).", "rev-vdW-DF2 search for a saddle and its ends in our DFT code, with the learned potential PET-MAD choosing the steps (117 atoms): 1,580 s on 16 vCPUs (AMD EPYC).", "rev-vdW-DF2 relaxation of a slab in our DFT code (100 atoms): 60 s on 16 vCPUs (AMD EPYC).", "rev-vdW-DF2 single point on a slab in our DFT code, with a search for lower electronic states, 3 runs (100 to 117 atoms): 44 to 1,143 s each on 16 vCPUs (AMD EPYC, Intel Xeon).", "r²SCAN+rVV10 single point on a slab in our DFT code, with a search for lower electronic states, 2 runs (100 to 117 atoms): 226 to 503 s each on 16 vCPUs (AMD EPYC, Intel Xeon).", "optB88-vdW single point on a slab in our DFT code, with a search for lower electronic states, 2 runs (100 to 117 atoms): 54 to 72 s each on 16 vCPUs (AMD EPYC).", "RPBE single point on a slab in our DFT code, with a search for lower electronic states, 2 runs (100 to 117 atoms): 59 to 116 s each on 16 vCPUs (AMD EPYC, Intel Xeon).", "searches for saddles and their ends with a learned potential, and not DFT (117 atoms): 24 s on one shared H100.", "rev-vdW-DF2 force constants of an adsorbate by finite differences in our DFT code, 3 runs (117 atoms): 1,620 to 3,478 s each on 16 vCPUs (Intel Xeon)."]}